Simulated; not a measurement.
{"formula": "C22H24CuN4O4", "space_group": "P-1", "property": "refractive index and optical absorption", "method": {"name": "r²SCAN+rVV10 by independent particles, moved to HSE06's gap, without excitons, local fields, phonons or spin–orbit coupling", "program": "dft", "known_error": "We have no test on magnets, and in our tests on 54 other crystals with direct gaps over 1.2 eV, it missed the refractive index measured below the gap by 3% on average."}, "notes": ["In a magnet one shift for all transitions is crude, and those within an ion's own shell, which colour many such crystals, are missing. Local fields would lower the index and the absorption most for light polarised perpendicular to its chains.", "The onsets share the error of HSE06's gap. In our tests on nine magnetic oxides of copper, HSE06's gap was always wider than the measured one, by 1.4 eV on average.", "Coordinates of k are in the reciprocal axes of the conventional cell.", "The remaining notes are on the crystal's structure and ground state.", "r²SCAN binds monovalent Cu in oxides too weakly against divalent Cu and the metal, by about 0.1 eV for each Cu atom in our test against measurement. So it makes Cu₂O unstable against CuO and Cu, though the real one is stable.", "Without a U, the gap in r²SCAN+rVV10 of a compound with moments on an open d shell can be several times too narrow.", "r²SCAN+rVV10 can choose the wrong magnetic order, or give one to a crystal that really has none."], "caution": "The crystal's structure or ground state is in some doubt; see the notes after the results.", "structure": {"cell": {"a": 7.261, "b": 8.252, "c": 8.762, "alpha": 81.04, "beta": 84.85, "gamma": 73.98}, "sites": [["N", "2i", 0.2646, 0.86, 0.992], ["N", "2i", 0.4297, 0.2354, 0.9509], ["H", "2i", 0.0639, 0.7452, 0.4919], ["H", "2i", 0.1125, 0.3568, 0.539], ["H", "2i", 0.1367, 0.7337, 0.7468], ["H", "2i", 0.1794, -0.0145, 0.4884], ["H", "2i", 0.1672, 0.4782, 0.1281], ["H", "2i", 0.2346, 0.1491, 0.3541], ["H", "2i", 0.2917, 0.5791, 0.3385], ["H", "2i", 0.3052, 0.2514, 0.8947], ["H", "2i", 0.3674, 0.5196, 0.6021], ["H", "2i", 0.3681, 0.9359, 0.1814], ["H", "2i", 0.4153, 0.0069, 0.6653], ["H", "2i", 0.4661, 0.1803, 0.5397], ["Cu", "1a", 0, 0, 0], ["C", "2i", 0.0555, 0.1803, 0.7299], ["C", "2i", 0.0752, 0.2355, 0.5573], ["C", "2i", 0.2263, 0.102, 0.4778], ["C", "2i", 0.287, 0.6897, 0.7718], ["C", "2i", 0.3164, 0.4289, 0.1568], ["C", "2i", 0.3575, 0.7493, 0.8888], ["C", "2i", 0.388, 0.4851, 0.2741], ["C", "2i", 0.3964, 0.8631, 0.0857], ["C", "2i", 0.4173, 0.5721, 0.6916], ["C", "2i", 0.4235, 0.062, 0.5432], ["C", "2i", 0.4478, 0.3112, 0.0759], ["O", "2i", 0.0007, 0.045, 0.7712], ["O", "2i", 0.0938, 0.2643, 0.8243]], "relaxed_in": "r²SCAN+rVV10", "starting_structure": "a measured one from the Crystallography Open Database"}, "values": {"refractive_index_at_long_wavelengths": 1.71, "electronic_permittivity": 2.91, "refractive_index_at_589_nm": 1.74, "refractive_index_at_589_nm_by_polarisation": {"at 40° from b": 1.56, "at 24° from a": 1.76, "at 31° from c": 1.87}, "birefringence_at_long_wavelengths": 0.284, "birefringence_at_589_nm": 0.31, "abbe_number": 32, "onset_of_direct_absorption_at_1_per_μm_eV": 4.32, "onset_above_band_gap_eV": 0.41, "onset_of_direct_absorption_at_10_per_μm_eV": 5.22, "direct_absorption_at_589_nm_per_μm": 0, "efficiency_of_an_ideal_solar_cell_0.5_μm_thick_by_direct_absorption_percent": 0.0}, "ground_state": {"method": "r²SCAN+rVV10", "program": "dft", "energy_above_hull_meV_per_atom": 148, "magnetic_order": "ferromagnetic", "kind_of_order_is_decided_in_this_method": false}, "notes_on_the_results": {"notes": ["Every transition is moved up by 1.57 eV, which makes the least direct gap 3.94 eV, as in HSE06. The band gap in HSE06 is 3.92 eV, and without a phonon or the flip of a spin nothing is absorbed between the two.", "The transition across r²SCAN+rVV10's least direct gap, at the zone-boundary point k = (0, 0, 0.5), is forbidden or nearly so: its Kane energy 2|p|²/m is under 0.01 eV. The first transition at that point whose mean Kane energy is 1 eV or more lies 1.85 eV higher.", "Direct absorption that is under 1 per μm, but can still matter in a thick piece, begins at the least direct gap of 3.94 eV.", "Some polarisation reaches 1 per μm at 4.23 eV, and each has done so by 5.61 eV. But they don't all reach it at once until 5.92 eV.", "Up to 11 eV, the mean ε₂, smoothed, has 5 peaks, of which the lowest in energy and the most prominent are 1.1 at 5.3 eV, 4.0 at 5.9 eV, 3.5 at 6.8 eV and 1.8 at 9.7 eV.", "The remaining notes are on the crystal's structure and ground state.", "Its volume ends 6% smaller than in the measured structure from which it began. The calculation leaves out thermal and zero-point expansion.", "The magnetic order is undecided, since the lowest states are too close to rank with confidence. The spins lie 7.3 Å or more apart and hardly couple, so they would be paramagnetic at all but the lowest temperatures."]}, "run_times": {"this_property": ["HSE06 single point with band energies (55 atoms, 18 k-points, bands at 6 k-points, spin-polarised): 96 s on 16 vCPUs (AMD EPYC).", "r²SCAN+rVV10 single point with independent-particle optics, 2 runs (55 atoms, 96 k-points, spin-polarised): 2.0 min (1 k-point for the optics, 70 empty bands) and 39 min (126 empty bands) on 16 vCPUs (AMD EPYC).", "Together these used 11 vCPU-hours."]}}